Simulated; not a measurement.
{"formula": "LuCuS2", "space_group": "Pnma", "property": "electric field gradients and quadrupole couplings", "method": {"name": "r²SCAN", "program": "dft", "known_error": "In our tests on 74 crystals, 83 quadrupole couplings of various elements lay typically 10% from the measured ones, and within 25% four times in five, though small ones can be far off."}, "notes": ["The gradients are for atoms at rest. Vzz is the tensor's principal value of largest size. A coupling is the size of eQVzz/h, for the isotope's tabulated quadrupole moment Q (Stone, IAEA, INDC(NDS)-0833, 2021). A site's number counts its element's sites in the structure's order.", "Spin–orbit coupling is left out, which can move the gradients at and beside Lu. In our tests it moved some heavy elements' by next to nothing, and Bi's in Bi₂Se₃ by over half.", "The remaining notes are on the crystal's structure and ground state.", "r²SCAN puts Cu's and Ag's filled d levels too high, so such a compound's gap is typically 0.6 to 1.1 eV too narrow, and can close."], "caution": "Some of these results are doubtful; see the notes after them.", "values": {"sites": {"Lu": {"Vzz_1e21_V_per_m2": -2.01, "asymmetry": 0.87, "isotope": "175Lu", "quadrupole_coupling_size_MHz": 169, "highest_NQR_line_MHz": 33.4}, "Cu": {"Vzz_1e21_V_per_m2": -3.24, "asymmetry": 0.18, "Vzz_axis": "towards a neighbouring S", "isotope": "63Cu", "quadrupole_coupling_size_MHz": 17.2, "highest_NQR_line_MHz": 8.66}, "S1": {"Vzz_1e21_V_per_m2": 4.21, "asymmetry": 0.27, "isotope": "33S", "quadrupole_coupling_size_MHz": 7.06, "highest_NQR_line_MHz": 3.58}, "S2": {"Vzz_1e21_V_per_m2": -4.93, "asymmetry": 0.02, "isotope": "33S", "quadrupole_coupling_size_MHz": 8.27, "highest_NQR_line_MHz": 4.14}}}, "structure": {"cell": {"a": 13.126, "b": 3.876, "c": 6.192}, "sites": [["Lu", "4c", 0.1342, 0.25, -0.001], ["Cu", "4c", 0.4539, 0.25, 0.117], ["S", "4c", 0.2937, 0.25, 0.2626], ["S", "4c", 0.4599, 0.25, 0.7407]], "relaxed_in": "r²SCAN", "starting_structure": "a measured one from the Crystallography Open Database"}, "ground_state": {"method": "r²SCAN", "program": "dft", "energy_above_hull_meV_per_atom": 0, "magnetic_order": "none"}, "notes_on_the_results": {"notes": ["By Löwdin's projections, Cu's d orbitals hold 9.80 electrons, and dxy + dx²−y² − (dxz + dyz)/2 − dz² is 0.00, with z along the axis of Vzz. These counts move charge from anions to cations, so they compare only between sites with like neighbours, and to about 0.03 electron. A positive imbalance makes Vzz more positive, but uneven p orbitals, which aren't counted, often outweigh it.", "Where the asymmetry is near 1, Vzz's sign and axis say little."]}, "run_times": {"this_property": ["r²SCAN single point with electric field gradients (16 atoms, 112 k-points): 28 s on 4 vCPUs (AMD EPYC).", "r²SCAN single point (16 atoms, 112 k-points): 32 s on 4 vCPUs (AMD EPYC).", "Together these used 4.0 vCPU-minutes."]}}